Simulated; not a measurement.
{"formula": "Zr2AlSb3", "space_group": "P-4m2", "property": "relaxed structure and formation energy", "method": {"name": "r²SCAN", "program": "dft", "known_error": "On compounds other than oxides and halides in our tests, it missed measured formation enthalpies by 0.06 eV per atom and volumes by 1.6% on average. Its competing phases and elements may have used one too. Put on one zero, their energies agreed within 0.13 meV per atom in nine of ten, but about one magnetic run in fifty ended in another state."}, "notes": ["A learned potential took the relaxation's first steps, and DFT finished it. No distortion of lower symmetry was looked for, except any that an order of spins or orbitals brings, so the crystal may be unstable against one.", "The values with spin–orbit coupling rest on a further run, with no atom moved. All the others leave it out.", "The hull is built from a list of measured and predicted phases of these elements, in the same method. Most of those were relaxed by a learned potential and then loosely by DFT, which in a few left the potential's cell as it was.", "In our tests the cohesive energies of 22 transition metals missed by 0.4 eV per atom on average, and a compound carries its elements' errors in proportion.", "The states at the Fermi level are averaged over about 0.1 eV.", "A label such as Sb1 counts that element's sites, in the structure's order.", "The formation energy is relative to ω-Zr (lower in r²SCAN than its usual form), fcc Al and rhombohedral Sb.", "Our list of phases has no other structure of this formula, so none was compared."], "structure": {"cell": {"a": 3.939, "c": 8.789}, "sites": [["Zr", "2g", 0, 0.5, 0.2627], ["Al", "1a", 0, 0, 0], ["Sb", "1b", 0.5, 0.5, 0], ["Sb", "2g", 0, 0.5, 0.6173]], "relaxed_in": "r²SCAN", "before_relaxation": {"source": "a calculated one, made by putting other elements into a structure from the Materials Project or the Crystallography Open Database and relaxing it with the learned potential PET-OMat", "space_group": "P-4m2", "cell": {"a": 3.952, "c": 8.776}, "sites": [["Zr", "2g", 0, 0.5, 0.2621], ["Al", "1a", 0, 0, 0], ["Sb", "1b", 0.5, 0.5, 0], ["Sb", "2g", 0, 0.5, 0.6177]]}}, "values": {"formation_energy_eV_per_atom": -0.648, "energy_above_hull_meV_per_atom": 0, "cohesive_energy_eV_per_atom": 4.42, "band_gap_eV": 0.0, "states_at_fermi_level_per_eV_per_atom": 0.33, "unenhanced_sommerfeld_coefficient_mJ_per_K2_per_mol_of_atoms": 0.78, "density_g_per_cm3": 7.0, "volume_Å3_per_atom": 22.72, "magnetic_order": "none", "formation_energy_with_spin_orbit_eV_per_atom": -0.648, "band_gap_with_spin_orbit_eV": 0.0, "states_at_fermi_level_with_spin_orbit_per_eV_per_atom": 0.35, "dimensions_of_bonding": 3, "is_polar": false, "nearest_neighbours_Å": {"Al–Sb": 2.78, "Zr–Sb": 2.98}, "neighbours": {"Zr": "7 Sb (4 at 2.98, 2 at 3.03 and 1 at 3.12 Å) and 2 Al at 3.03 Å", "Al": "4 Sb at 2.78 Å and 4 Zr at 3.03 Å", "Sb1": "4 Al at 2.78 Å and 4 Zr at 3.03 Å", "Sb2": "5 Zr (4 at 2.98 and 1 at 3.12 Å) and 4 Sb at 3.47 Å"}, "shortest_distances_of_other_pairs_Å": {"Zr–Zr": 3.94, "Al–Al": 3.94}, "lowest_mixture_of_other_formulas": [{"formula": "ZrSb", "space_group": "Cmcm", "share_of_atoms": 0.667, "formation_energy_eV_per_atom": -0.814, "structure_is_from": "the Materials Project"}, {"formula": "AlSb", "space_group": "F-43m", "share_of_atoms": 0.333, "formation_energy_eV_per_atom": -0.27, "structure_is_from": "the Materials Project"}], "energy_above_that_mixture_meV_per_atom": -15}, "notes_on_the_results": {"notes": ["The relaxed crystal is itself among the listed phases, one from Alexandria.", "No lower state came from starting with parallel spins."]}, "run_times": {"relaxation_and_ground_state": ["r²SCAN single point, 5 runs (6 atoms): from 8 s (256 k-points, light settings) to 16 s (648 k-points) on 4 vCPUs (AMD EPYC), summing to 63 s.", "r²SCAN relaxation (6 atoms, 294 k-points, 5 steps): 23 s on 4 vCPUs (AMD EPYC).", "r²SCAN relaxation (6 atoms, 648 k-points, 5 steps): 9 s on 16 vCPUs (AMD EPYC).", "r²SCAN single point with band energies (6 atoms, 294 k-points, bands at 160 k-points): 23 s on 4 vCPUs (AMD EPYC).", "r²SCAN single point with density of states (6 atoms, 128 k-points, 1,024-point k-mesh for the density of states): 20 s on 4 vCPUs (AMD EPYC).", "r²SCAN+SOC single point with density of states (6 atoms, 128 k-points, 1,024-point k-mesh for the density of states): 13 s on 16 vCPUs (AMD EPYC).", "Together these used 14 vCPU-minutes."]}}